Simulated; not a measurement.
{"material": "Fd-3m La₂Hf₂O₇(110) on Im-3m W(110)", "what": "A dielectric film's permittivity, and the inverse capacitance of its ideal interface, calculated in r²SCAN+rVV10", "check_against_measurements": "The interface capacitance from this method failed its check against measurements, so it is only an ideal, abrupt interface's and shouldn't be taken for a real device's. On six measured capacitors it did worse than guessing, being about 60 m²/F too low for two of amorphous Al₂O₃, for which sapphire stood in, and from 7 too low to 9 too high for the others. The permittivities were far better than guessing, but also missed the bars that were set beforehand: the static one through a few crystals with soft modes, and the electronic one narrowly.", "cell": {"method": "Both lattices are from r²SCAN+rVV10 in VASP, and the electrode is strained to fit the film. This is the pair's smallest fit, whose faces needn't be those that would grow. The learned potential PET-MAD, with D3's dispersion, relaxed 32 placings and chose the endings and how the two lie. r²SCAN+rVV10 in our DFT code then relaxed the stack to 0.01 eV/Å, within any symmetry that it nearly had, and with the electrode's last 3 Å held where that potential left it. The DFT runs have no spin. It wasn't searched for unstable modes, and nothing tests whether the two would react.", "film": {"bulk_lattice_lengths_A": [10.736, 10.736, 10.736], "atoms": 132, "thickness_between_outer_atoms_A": 23.4, "plane_at_the_interface_before_relaxing": "1 La and 1 Hf and 2 O"}, "electrode": {"bulk_lattice_lengths_A": [3.159, 3.159, 3.159], "atoms": 60, "thickness_between_outer_atoms_A": 9.4, "plane_at_the_interface_before_relaxing": "12 W", "strain_in_the_plane": "−1.9% and −1.9%"}, "shortest_distance_across": "1.88 Å, from the electrode's W to the film's O"}, "definitions": "The permittivity is along the film's normal. For a film of thickness t, 1/C per area is t/(ε ε₀) plus this one interface's inverse capacitance, and a capacitor's other interface adds its own. t counts from where the film would begin if all its atoms had the density of its middle, and each Å by which that plane is moved into the film adds 11.29/ε m²/F. A negative value only means that the film acts thinner than t. The added oxide thickness is the same quantity in Å of SiO₂. The electrode's imperfect screening is included. A small part of that, the Fermi level's rise within its bands, was worked out from its levels outside the program. Here t counts from 2.22 Å above the electrode's highest atom. Our DFT code's own output counts t from the input's dielectric_boundary, midway between the two sides, and lacks that small part, so it prints another value.", "with_relaxed_ions": {"method": "r²SCAN+rVV10, on 4×3 k-points with 0.15 eV of Gaussian smearing. A charged sheet over the film draws in 3×10¹² electrons per cm², and the values come from a straight line through the potential's change in the film. The ions relax in its field, at 0 K, with the film free along its normal and in shear but clamped in its plane. Constant forces cancel those that the first relaxation left.", "program": "Our DFT code (PAW, 500 eV)", "known_error": "The permittivity was a median of 4% from measurements at room temperature, on 39 crystals, but four of the five measured above 30 came out 18 to 110% too high. The inverse capacitance failed its check, and in trials on about 40 stacks a thicker film, a tighter relaxation or an electrode's finer k-mesh moved it by up to 0.8 m²/F, but for one that then fell into another structure.", "warnings": ["Some of these results are doubtful; see the notes after them."], "errors_from_the_lines_bend_and_any_leak_alone": {"permittivity": 0.3, "inverse_capacitance_m2_per_F": 0.07}, "static_permittivity": 25.1, "inverse_interface_capacitance_m2_per_F": 1.6, "added_oxide_thickness_A": 0.5, "notes_on_the_results": {"warnings": ["The gate stack's results may be inaccurate because the permittivity varies by 1.3% near the middle of the film. Use a thicker film of one material."]}}, "with_frozen_ions": {"method": "r²SCAN+rVV10, on 4×3 k-points with 0.15 eV of Gaussian smearing. A charged sheet over the film draws in 3×10¹² electrons per cm², and the values come from a straight line through the potential's change in the film. The ions are frozen.", "program": "Our DFT code (PAW, 500 eV)", "known_error": "The permittivity was 5% too high on average, against 36 measured crystals. This inverse capacitance wasn't compared with measurements. A k-mesh twice as fine moved it by up to 0.3 m²/F on ten electrodes. VASP repeated it within 0.5 on five of the six stacks that had a value in both codes.", "errors_from_the_lines_bend_and_any_leak_alone": {"permittivity": 0.01, "inverse_capacitance_m2_per_F": 0.1}, "electronic_permittivity": 4.34, "inverse_interface_capacitance_m2_per_F": 4.4, "added_oxide_thickness_A": 1.5}, "bulk_crystal": {"method": "The dielectric response of the film's bulk crystal in r²SCAN+rVV10, along the film's normal, at 0 K and in a fixed cell", "program": "our DFT code", "known_error": "Against measurements, the electronic value was 5% too high on average (41 crystals). The static one was a median of 5% off (43), but up to 60% too high where a mode is soft, and over three times too high in rutile.", "pressure_at_this_lattice_GPa": 0.4, "static_permittivity": 24.9, "electronic_permittivity": 4.33}, "structure": {"about": "As relaxed above. The first 132 atoms are the film's.", "cell_in_the_plane_A": [[7.592, 0.0], [0.0, 10.736]], "symbols": "O O La Hf O O La La Hf Hf O O O O O O O O O O La La Hf Hf O O O O La La Hf Hf O O O O O O O O O O La La Hf Hf O O O O La La Hf Hf O O O O O O O O O O La La Hf Hf O O O O La La Hf Hf O O O O O O O O O O La La Hf Hf O O O O La La Hf Hf O O O O O O O O O O La La Hf Hf O O O O La La Hf Hf O O O O O O O O La Hf O O W W W W W W W W W W W W W W W W W W W W W W W W W W W W W W W W W W W W W W W W W W W W W W W W W W W W W W W W W W W W", "positions_A": "2.20 2.73 40.57; 5.58 2.73 40.57; 7.68 4.18 40.38; 3.89 3.84 40.24; 5.37 5.36 40.04; 2.41 5.36 40.04; 5.80 1.35 38.60; 1.97 1.35 38.60; 5.70 6.52 38.42; 2.08 6.52 38.42; 7.68 2.91 38.54; 3.89 0.12 38.53; 3.89 7.44 38.49; 0.09 6.08 38.77; 3.89 3.18 38.42; 0.09 10.55 38.52; 5.49 5.29 36.91; 6.15 8.05 37.10; 1.62 8.05 37.10; 2.29 5.29 36.91; 3.89 9.35 36.85; 7.68 3.85 36.47; 3.89 3.93 36.48; 7.68 9.45 36.79; 2.33 2.64 36.23; 1.67 10.68 36.24; 6.11 10.68 36.24; 5.45 2.64 36.23; 1.96 6.76 34.71; 5.81 6.76 34.70; 1.99 1.26 34.70; 5.78 1.26 34.70; 3.89 8.06 34.79; 7.68 5.37 34.70; 7.68 2.16 34.70; 3.89 0.48 34.65; 7.68 8.52 34.77; 3.89 4.89 34.69; 1.65 10.69 33.13; 2.33 2.65 33.15; 5.45 2.65 33.15; 6.12 10.69 33.13; 7.68 4.03 32.78; 3.89 9.39 32.87; 0.09 9.35 32.85; 3.89 3.99 32.79; 6.13 8.01 32.50; 5.45 5.34 32.47; 2.33 5.34 32.47; 1.65 8.01 32.50; 5.79 1.31 30.92; 1.99 1.31 30.92; 5.78 6.68 30.91; 2.00 6.68 30.92; 7.68 2.66 30.90; 3.89 10.70 30.93; 3.89 7.55 30.92; 0.09 5.83 30.91; 3.89 3.13 30.90; 0.09 10.21 30.93; 5.44 5.34 29.36; 6.13 8.03 29.36; 1.66 8.03 29.36; 2.33 5.35 29.36; 3.89 9.36 29.04; 0.09 3.99 29.00; 3.88 4.00 29.00; 0.10 9.37 29.03; 2.32 2.66 28.67; 1.65 10.72 28.69; 6.13 10.71 28.68; 5.45 2.66 28.66; 1.99 6.68 27.12; 5.79 6.69 27.11; 1.99 1.31 27.12; 5.79 1.31 27.12; 3.88 8.03 27.12; 0.10 5.34 27.10; 0.09 2.17 27.10; 3.89 0.45 27.12; 0.11 8.52 27.12; 3.87 4.85 27.11; 1.65 -0.04 25.57; 2.34 2.64 25.55; 5.44 2.64 25.54; 6.11 -0.02 25.54; 0.10 3.99 25.19; 3.88 9.40 25.23; 0.08 9.37 25.21; 3.89 3.98 25.19; 6.10 8.02 24.95; 5.48 5.33 24.94; 2.34 5.33 24.87; 1.62 8.02 24.84; 5.77 1.35 23.35; 2.02 1.35 23.31; 5.80 6.64 23.37; 1.97 6.65 23.33; 7.68 2.67 23.27; 3.90 10.66 23.26; 3.88 7.51 23.33; 0.09 5.81 23.35; 3.89 3.15 23.28; 0.11 10.27 23.31; 5.39 5.33 21.87; 6.18 8.12 22.00; 1.68 8.01 21.73; 2.28 5.35 21.73; 4.00 9.09 21.51; 7.61 4.08 21.30; 3.87 4.10 21.30; 7.71 9.31 21.47; 2.32 2.69 21.08; 1.74 10.70 21.12; 6.09 10.70 21.05; 5.47 2.74 21.02; 1.94 6.64 19.52; 5.64 6.38 18.74; 1.94 1.27 19.68; 5.90 1.31 19.65; 3.94 8.08 19.36; 7.54 5.51 19.53; 0.13 2.15 19.50; 3.92 1.03 19.20; 7.59 8.54 19.55; 3.84 5.06 19.48; 1.70 10.51 18.25; 6.22 0.05 18.05; 3.99 9.82 17.75; 0.09 9.43 17.77; 5.98 8.25 17.18; 1.16 7.56 17.28; 1.09 4.69 6.00; 2.36 5.59 8.19; 1.09 4.70 10.47; 2.34 5.61 12.76; 1.09 4.70 14.96; 1.09 7.38 6.00; 2.36 8.27 8.19; 1.09 7.37 10.46; 2.35 8.26 12.70; 1.16 7.41 15.41; 3.62 6.48 6.00; 4.89 7.38 8.19; 3.63 6.48 10.46; 4.89 7.36 12.71; 3.64 6.47 14.92; 6.16 5.59 6.00; 7.42 6.48 8.19; 6.16 5.59 10.47; 7.42 6.51 12.76; 6.16 5.57 14.91; 1.09 10.06 6.00; 2.36 0.22 8.19; 1.08 10.06 10.46; 2.35 0.24 12.69; 1.11 10.11 14.89; 3.62 9.17 6.00; 4.89 10.06 8.19; 3.62 9.17 10.45; 4.92 10.05 12.72; 3.59 9.15 14.80; 6.16 8.27 6.00; 7.42 9.17 8.19; 6.15 8.27 10.46; 7.43 9.14 12.77; 6.08 8.23 15.23; 1.09 2.01 6.00; 2.36 2.90 8.19; 1.09 2.01 10.45; 2.35 2.91 12.74; 1.10 2.03 14.96; 3.62 1.11 6.00; 4.89 2.01 8.19; 3.62 1.12 10.46; 4.88 2.02 12.73; 3.61 1.11 14.89; 6.16 0.22 6.00; 7.42 1.11 8.19; 6.15 0.22 10.47; 7.41 1.12 12.74; 6.17 0.25 14.97; 3.62 3.80 6.00; 4.89 4.69 8.19; 3.62 3.80 10.47; 4.88 4.69 12.73; 3.63 3.80 14.99; 6.16 2.90 6.00; 7.42 3.80 8.19; 6.15 2.91 10.46; 7.42 3.80 12.74; 6.16 2.92 14.96"}, "run_times": ["structure search with the learned potential PET-MAD and D3 (192 atoms): 481 s on 16 vCPUs (AMD EPYC).", "r²SCAN+rVV10 relaxation of the stack in our DFT code (192 atoms): 1,846 s on 32 vCPUs (AMD EPYC).", "r²SCAN+rVV10 gating of the stack with frozen ions in our DFT code (192 atoms): 771 s on 60 vCPUs (AMD EPYC).", "r²SCAN+rVV10 gating of the stack with relaxed ions in our DFT code (192 atoms): 8,087 s on 60 vCPUs (Intel Xeon).", "r²SCAN+rVV10 dielectric response of the bulk crystal in our DFT code (22 atoms): 177 s on 16 vCPUs (AMD EPYC)."]}